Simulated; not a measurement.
{"formula": "La3GaTe6", "space_group": "Cmc2_1", "property": "relaxed structure and formation energy", "method": {"name": "r²SCAN+rVV10", "program": "dft"}, "notes": ["A learned potential took the relaxation's first steps, and DFT finished it. No distortion of lower symmetry was looked for, except any that an order of spins or orbitals brings, so the crystal may be unstable against one.", "The values with spin–orbit coupling rest on a further run, with no atom moved. All the others leave it out.", "The hull is built from a list of measured and predicted phases of these elements, in the same method. Most of those were relaxed by a learned potential and then loosely by DFT, which in a few left the potential's cell as it was.", "A label such as La1 counts that element's sites, in the structure's order.", "The formation energy is relative to double hcp La, α-Ga and trigonal Te.", "Our list of phases has no other structure of this formula, so none was compared.", "Without spin–orbit coupling, a narrow gap in r²SCAN+rVV10 of a compound of Sb, Te, Hg or Tl can be too wide as well as too narrow.", "With spin–orbit coupling a gap in r²SCAN+rVV10 is usually too narrow, so it needn't be nearer the real one than the gap without."], "caution": "Some of these results are doubtful; see the notes after them.", "structure": {"cell": {"a": 12.512, "b": 15.355, "c": 7.444}, "sites": [["La", "4a", 0, 0.0983, 0], ["La", "8b", 0.1809, 0.4031, 0.1084], ["Ga", "4a", 0, 0.2974, 0.6476], ["Te", "4a", 0, 0.279, 0.2979], ["Te", "4a", 0, 0.4584, 0.7867], ["Te", "8b", 0.1624, 0.0364, 0.3034], ["Te", "8b", 0.1681, 0.2361, 0.8176]], "relaxed_in": "r²SCAN+rVV10", "before_relaxation": {"source": "a calculated one from the Alexandria database", "space_group": "Cmc2_1", "cell": {"a": 12.523, "b": 15.516, "c": 7.521}, "sites": [["La", "4a", 0, 0.0985, 0], ["La", "8b", 0.1816, 0.4032, 0.1042], ["Ga", "4a", 0, 0.2984, 0.645], ["Te", "4a", 0, 0.2799, 0.2926], ["Te", "4a", 0, 0.4598, 0.7854], ["Te", "8b", 0.162, 0.0342, 0.3014], ["Te", "8b", 0.1688, 0.2362, 0.8178]]}}, "values": {"formation_energy_eV_per_atom": -1.467, "energy_above_hull_meV_per_atom": 52, "cohesive_energy_eV_per_atom": 4.54, "band_gap_eV": 1.17, "gap_is_direct": false, "least_direct_gap_eV": 1.33, "density_g_per_cm3": 5.81, "volume_Å3_per_atom": 35.76, "magnetic_order": "none", "formation_energy_with_spin_orbit_eV_per_atom": -1.462, "band_gap_with_spin_orbit_eV": 1.01, "least_direct_gap_with_spin_orbit_eV": 1.12, "dimensions_of_bonding": 3, "is_polar": true, "nearest_neighbours_Å": {"Ga–Te": 2.62, "La–Te": 3.14}, "neighbours": {"La1 and La2": "7 Te at 3.14 to 3.55 Å", "Ga": "4 Te (1 at 2.62, 2 at 2.63 and 1 at 2.68 Å) [GaTe₄ tetrahedron, angles 98 to 119°]", "Te1 and Te4": "1 Ga at 2.62 to 2.63 Å and 3 La at 3.25 to 3.55 Å", "Te2": "1 Ga at 2.68 Å and 4 La (2 at 3.38 and 2 at 3.40 Å)", "Te3": "4 La (1 at 3.14, 2 at 3.18 and 1 at 3.25 Å)"}, "lowest_mixture_of_other_formulas": [{"formula": "La6Te11", "space_group": "C222", "share_of_atoms": 0.425, "formation_energy_eV_per_atom": -1.717, "structure_is_from": "our own calculations"}, {"formula": "La2Te3", "space_group": "Pnma", "share_of_atoms": 0.375, "formation_energy_eV_per_atom": -1.885, "structure_is_by_analogy": true}, {"formula": "GaTe", "space_group": "C2/m", "share_of_atoms": 0.2, "formation_energy_eV_per_atom": -0.416, "structure_is_from": "the Materials Project"}], "energy_above_that_mixture_meV_per_atom": 52}, "notes_on_the_results": {"notes": ["Through its 7 Te, La1 shares edges with 8 La and 1 Ga, and corners with 2 La and 1 Ga. Through its 7 Te, La2 shares a face with 1 La, edges with 5 La and 1 Ga, and corners with 5 La and 3 Ga. Through its 4 Te, Ga shares edges with 3 La, and corners with 7 La.", "No moments survive from a start with parallel spins.", "The band gap is indirect, from Γ to a point near k = (0, 0, 0.33). At their nearest, the two edges' k-points lie 0.28 Å⁻¹ apart. The least direct gap lies at a point near k = (0, 0, 0.32). Here k is in the reciprocal axes of the conventional cell.", "Its band edges weren't searched for again with spin–orbit coupling, so its gap with that may be too wide."], "on_the_method": {"known_error": "On compounds with a large volume per atom in our tests, it missed measured formation enthalpies by 0.06 eV per atom and volumes by 1.7% on average. Its competing phases and elements may have used any of our builds. Put on one zero, their energies agreed within 0.13 meV per atom in nine of ten, but about one magnetic run in fifty ended in another state."}}, "run_times": {"relaxation_and_ground_state": ["The learned potential PET-MAD, first guess at the structure, which DFT may not use (20 atoms): 14 s on 4 vCPUs (AMD EPYC).", "r²SCAN+rVV10 single point (20 atoms, 3×3×3 k-mesh, spin-polarised): 22 s on 16 vCPUs (AMD EPYC).", "r²SCAN+rVV10 single point (20 atoms, 8 k-points): 18 s on 4 vCPUs (AMD EPYC).", "r²SCAN+rVV10 relaxation, 2 runs (20 atoms): 20 s (54 k-points, 2 steps) and 28 s (3×3×3 k-mesh, 6 steps) on 16 vCPUs (AMD EPYC).", "r²SCAN+rVV10 single point with band energies, 3 runs (20 atoms, 3×3×3 k-mesh): from 18 s (bands at 7 k-points) to 40 s (bands at 47 k-points) on 16 vCPUs (AMD EPYC), summing to 86 s.", "r²SCAN+rVV10+SOC single point with band energies (20 atoms, 8 k-points, bands at 12 k-points): 65 s on 16 vCPUs (AMD EPYC).", "Together these used 61 vCPU-minutes."]}}